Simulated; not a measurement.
{"formula": "ZnCr2Se4", "space_group": "Fd-3m", "property": "the gap and the moments in HISS, a hybrid with two range separations", "method": {"name": "a middle-range hybrid, starting from the crystal as relaxed in r²SCAN", "program": "dft", "run_in": "HISS", "in_general": "HISS has exact exchange only at middle range (Lucero et al., 2012). Spin–orbit coupling and zero-point motion are left out. Allowing for those, in our tests it usually beat HSE06 in main-group semiconductors above 1.5 eV (tetrahedral ones mostly within 0.3), copper and silver halides, and wide-gap ionic crystals, though there it stays too narrow. Narrower gaps were too wide, and transition-metal oxides' by up to 3 eV. The DFT code gives the levels and the moments, and our own scripts find the band edges among them.", "caveats": ["The authors of HISS fitted its three parameters partly to the band gaps of a small set of solids, and this crystal may have been among them."]}, "notes": ["The DFT code calculated the crystal as relaxed in r²SCAN, with no atom moved and in its magnetic order, in HISS, which has exact exchange only at middle range, on PBE: at most 36%, where two electrons are 0.8 Å apart, and none where they meet or are far apart."], "structure": {"origin_choice": 2, "cell": {"a": 10.536}, "sites": [["Zn", "8a", 0.125, 0.125, 0.125], ["Cr", "16d", 0.5, 0.5, 0.5], ["Se", "32e", 0.2594, 0.2594, 0.2594]], "relaxed_in": "r²SCAN", "starting_structure": "a calculated one from the Materials Project"}, "values": {"band_gap_by_HISS_in_eV": 1.59, "excess_of_the_least_direct_gap_over_the_band_gap_by_HISS_in_eV": 0.27}, "notes_on_the_results": {"notes": ["Band gap (HISS): 1.59 eV, from the top of the valence bands at Γ in the majority spin to the bottom of the conduction bands at Γ in the other. The least direct gap within one spin is 1.86 eV, at Γ. r²SCAN's own gap is 0.68 eV, and its least direct gap within one spin is 0.77 eV.", "Moments in HISS: Cr 3.03 (2.92 before) μB, with a net moment of 6.00 μB per formula unit."]}, "run_times": {"this_calculation": ["HISS single point with band energies (14 atoms, 3×3×3 k-mesh, bands at 5 k-points, spin-polarised): 3.6 min on 16 vCPUs (AMD EPYC)."]}}